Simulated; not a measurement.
{"formula": "Ni3AuBi8", "space_group": "R-3", "property": "Bader charges", "method": {"name": "r²SCAN, with Bader's analysis of the density", "program": "our DFT code", "known_error": "In our tests on over 100 crystals, our DFT code's and VASP's mean charges of an element differed by 0.01 e in the median, and by about 0.3 e at most, in perchlorates, where our DFT code's match a calculation with all the electrons."}, "notes": ["Sites are numbered by element in the order of the structure's list, and are given only where an element's atoms differ by 0.05 e or more.", "A Bader charge is not an oxidation state: in a salt it's usually smaller, and in an alloy it also counts how the atoms share the space.", "Our own script averages the atoms' charges, and gives any maximum of the density on a bond between two like atoms of a non-metal or metalloid to those atoms.", "Electrons between the atoms, as in an electride, count as an atom's unless the density has a maximum there.", "The values leave out spin–orbit coupling."], "values": {"mean_charges_e": {"Ni": -0.25, "Au": -0.66, "Bi": 0.18}, "charges_of_unlike_sites_e": {"Bi1": 0.11, "Bi2": 0.2}, "mean_basin_volumes_Å3": {"Ni": 15.3, "Au": 25.2, "Bi": 27.8}}, "structure": {"cell": {"a": 9.493, "c": 11.283}, "sites": [["Ni", "9d", 0.5, 0, 0.5], ["Au", "3b", 0, 0, 0.5], ["Bi", "6c", 0, 0, 0.1363], ["Bi", "18f", 0.0108, 0.2721, 0.6267]], "relaxed_in": "r²SCAN", "starting_structure": "a calculated one, made by putting other elements into a structure from the Materials Project or the Crystallography Open Database and relaxing it with the learned potential PET-OMat"}, "ground_state": {"method": "r²SCAN", "program": "our DFT code", "energy_above_hull_meV_per_atom": 43, "magnetic_order": "none"}, "run_times": {"this_property": ["Our DFT code, r²SCAN single point with Bader charges (12 atoms, 324 k-points): 18 s on 16 vCPUs (AMD EPYC)."]}}